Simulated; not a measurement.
{"formula": "Mg2Ge", "space_group": "Fm-3m", "property": "point defect", "of": {"defect": "Zn on Mg's site"}, "method": {"name": "r²SCAN supercell at one k-point, searched from several starting structures in PBEsol, corrected for its size, and set against HSE06's band edges", "program": "VASP 6.6.1, with our DFT code for the band edges and the permittivity, and pydefect 0.10.1 for the correction", "known_error": "This sort of defect wasn't checked systematically, but donors' levels deeper than 0.1 eV were 0.4 eV from measured ones on average, and anion vacancies' 0.6 eV; formation energies were 0.5 eV off for Schottky and Frenkel pairs, nearly all in halides, and a like calculation of neutral oxygen vacancies was 0.8 eV off."}, "notes": ["Aligned by the mean electrostatic potential, HSE06's valence-band top lies 0.14 eV below r²SCAN's, and its conduction-band bottom 0.05 eV below r²SCAN's, whose gap is 0.42 eV with the supercell's settings. Unless it is said below, a deep level stays put while those edges move, so its depth changes by that edge's shift.", "An electron that might trap itself beside it wasn't sought. Only the nearest neighbours are listed, so longer bonds may be left out."], "caution": "The crystal's structure or ground state is in some doubt; see the notes after the results.", "values": {"host_band_gap_eV": 0.51, "stable_charges": [0], "transition_levels": [], "formation_energy_with_fermi_level_at_valence_band_top_eV": {"0": 0.21}, "formation_energy_with_fermi_level_in_mid_gap_eV": 0.21, "growth_for_these_energies": {"favours_the_defect": "most", "chemical_potentials_from_elements_at_0_K_eV": {"Zn": 0.0, "Mg": -0.53}, "in_equilibrium_with": ["elemental Ge", "elemental Zn"]}}, "structure": {"cell": {"a": 6.367}, "sites": [["Mg", "8c", 0.25, 0.25, 0.25], ["Ge", "4a", 0, 0, 0]], "relaxed_in": "r²SCAN", "starting_structure": "a measured one from the Crystallography Open Database"}, "ground_state": {"method": "r²SCAN", "program": "our DFT code", "energy_above_hull_meV_per_atom": 0, "magnetic_order": "none"}, "notes_on_the_results": {"notes": ["Charges from +2 to −2 were calculated, in a supercell of 48 atoms whose images lie 11.0 Å apart. There, at one mean-value k-point, away from Γ, VASP relaxed 13 defect structures with PBEsol, and then, with r²SCAN, the best at each charge that the defect held. A relaxation stops, often at its first step in the second functional, once it is predicted to gain under 4 meV more in the first or 8 meV in the second, and that gain is counted. One that runs out of steps may have up to 50 meV left. The size correction (after Kumagai and Oba) uses a static permittivity of 19.6.", "The defect is neutral at every Fermi level, with no level in the gap.", "At a charge of 0, it has 4 Ge at 2.71 Å and 6 Mg at 3.14 Å, where Mg had 4 Ge at 2.76 Å and 6 Mg at 3.18 Å.", "The remaining notes are on the crystal's structure and ground state.", "In r²SCAN, a gap as narrow as this crystal's is often half the real one, or less."]}, "run_times": {"this_property": ["Our DFT code, r²SCAN single point (3 atoms, 5×5×5 k-mesh): 3 s on 4 vCPUs (Intel Xeon).", "Our DFT code, HSE06 single point with band energies (3 atoms, 6×6×6 k-mesh, bands at 1 k-point): 9 s on 16 vCPUs (Intel Xeon).", "Our DFT code, r²SCAN single point with band energies (3 atoms, 7×7×7 k-mesh, bands at 4 k-points): 4 s on 4 vCPUs (Intel Xeon).", "Our DFT code, r²SCAN DFPT Γ-point phonons, permittivity and Born charges with their ground state (3 atoms, 6×6×6 k-mesh, 9×9×9 k-mesh for the density and further k-points of its own for the field's response): 27 s on 4 vCPUs (Intel Xeon).", "pydefect, finite-size charge corrections, 12 runs: 2 s each on 4 vCPUs (AMD EPYC), summing to 24 s.", "Its runs, timed or not, include those on the perfect crystal, and any on an element, but not those behind its hull of competing phases."]}}